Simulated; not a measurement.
{"formula": "KNH2SO3", "space_group": "Pbcm", "property": "lattice thermal conductivity", "of": {"temperature_K": 600}, "method": {"name": "the phonons' Boltzmann equation with three-phonon, four-phonon and isotope scattering, and wave-like tunnelling between branches, on forces from r²SCAN", "program": "The DFT code, phono3py 4.13 and FourPhonon 1.3, with our own scripts for the force constants", "known_error": "In our tests near 300 K, some in PBEsol, crystals that were too anharmonic for this method or had imaginary modes came out at 0.3 to 4 times the measured value."}, "notes": ["The crystal is taken as perfectly ordered, and any mixing of its elements on one kind of site, as in a solid solution, would usually lower the conductivity, and greatly if their masses differ widely.", "An element's sites are numbered in the order in which the structure lists them.", "Wavevectors q are in the reciprocal axes of the conventional cell.", "The remaining notes are on the crystal's structure and ground state.", "The gap in r²SCAN is typically 20 to 30% too narrow, by our tests."], "caution": "Some of these results are doubtful; see the notes after them.", "structure": {"cell": {"a": 5.915, "b": 8.299, "c": 8.194}, "sites": [["K", "4c", 0.1528, 0.25, 0], ["N", "4d", 0.2122, 0.6801, 0.25], ["H", "8e", 0.2638, 0.6185, 0.1489], ["S", "4d", 0.328, 0.8622, 0.25], ["O", "4d", 0.4252, 0.3472, 0.25], ["O", "8e", 0.2421, 0.5636, 0.6005]], "relaxed_in": "r²SCAN", "starting_structure": "a calculated one from the Materials Project"}, "values": {"conductivity_W_per_m_K": null}, "ground_state": {"method": "r²SCAN", "program": "dft", "energy_above_hull_meV_per_atom": 69, "magnetic_order": "none"}, "notes_on_the_results": {"notes": ["The conductivity isn't settled, since the calculation gives its phonons a mean width of 36.9% of their frequencies, counting none as over 100%, which is too wide for the method, whose limit is 8%. That width may be the method's error, since the crystal has stiff bonds, with phonons up to 3489 cm⁻¹, and where such bonds swing, as in a molecular ion, this method can overstate four-phonon scattering. Without four-phonon scattering, whose calculated rates are unsure once they are so high, the mean width would be 4.1%. The fitted force constants give no imaginary phonon.", "The solution itself came to 1.62 W/(m K), as a mean over directions. That and the figures below may be far off, and count as no values. In our tests, crystals that were too anharmonic mostly came out at 0.4 to 0.9 times their measured conductivities, but CuI at 4 times. The force constants were fitted to the forces in 46 randomly displaced supercells, with Born charges found by perturbation theory with r²SCAN.", "By direction, the solution came to 1.14 W/(m K) along a, 1.36 along b and 2.37 along c.", "The heat capacity is 2.50 MJ/(m³ K). In displacements as large as classical thermal motion's, the cubic forces are 22% of the harmonic ones. The strongest bonds set that figure, which says little of a loosely held atom. Over all the modes, most of which carry little heat, the phonons' widths are on average 36.9% of their frequencies, and would be 4.1% without four-phonon scattering. Four-phonon collisions make 42% of the scattering of those that carry the heat.", "Half of the heat is carried by phonons below 44 cm⁻¹, and nine tenths below 110, in a spectrum that reaches 3489 and whose widest gap runs from 1586 to 3396. Half is carried by free paths of over 2.5 nm, in modes that hold 0.80% of the heat capacity. Half is carried by phonons that are faster than 2.2 km/s, and half by those that live longer than 1.0 ps. These medians follow whichever modes still carry the heat, so more scattering can raise them. Those figures are of the mean over directions. In the worst one, half of the heat is carried by modes that hold 0.36% of the heat capacity, and the carriers' velocities have a median component that way of 2.0 km/s, and their lifetimes a median of 1.1 ps. In the best, those are 0.60%, 1.9 km/s and 0.81 ps.", "By frequency, in steps of 20 cm⁻¹ from zero, the shares of the heat are 8, 32, 29, 13, 5, 4, 2, 1 and 1%, with 4% above 180. By branch, counted from the lowest at each wavevector, the first 6 carry 24, 21, 21, 6, 5 and 2%, and the other 90 together 19%.", "These are the 8 modes with the largest shares of the heat on this mesh of 175 wavevectors, each with its number of equivalent wavevectors, its frequency, speed and lifetime, and their joint share: branch 3 at q = (0, 1/5, 0), ×2, 36 cm⁻¹, 4.3 km/s, 2.2 ps, 4.0%; branch 3 at q = (1/7, 0, 0), ×2, 33 cm⁻¹, 4.0 km/s, 2.3 ps, 3.7%; branch 3 at q = (1/7, 1/5, 0), ×4, 45 cm⁻¹, 3.7 km/s, 1.4 ps, 3.3%; branch 3 at q = (0, 0, 1/5), ×2, 36 cm⁻¹, 4.0 km/s, 1.9 ps, 3.2%; branch 1 at q = (0, 1/5, 0), ×2, 15 cm⁻¹, 1.8 km/s, 8.2 ps, 2.8%; branch 2 at q = (1/7, 1/5, 0), ×4, 30 cm⁻¹, 2.6 km/s, 2.4 ps, 2.7%; branch 2 at q = (0, 1/5, 1/5), ×4, 31 cm⁻¹, 2.7 km/s, 1.9 ps, 2.4%; branch 3 at q = (0, 1/5, 1/5), ×4, 48 cm⁻¹, 3.5 km/s, 1.1 ps, 2.3%. The modes nearest Γ also stand for the longer waves that the mesh misses, so their shares, and those of the lowest frequencies, depend on the mesh. The four-phonon rates are sampled at random, so the lifetime and share of a mode that is scattered mostly that way can be far off.", "It would be 22% higher without four-phonon scattering, the same with one isotope of each element, and the same by relaxation times. Tunnelling between modes gives 87% of it, or 1.4 W/(m K), which is left out of the shares of the heat above. Our own correction for the longest sound waves, which phono3py's mesh samples poorly, gives 2% of the conductivity. In grains of 100 nm, whose walls scatter every phonon, it is 1.61 W/(m K), or 99% as much. That includes 1.4 W/(m K) of tunnelling, which was calculated again with the walls' scattering added to the modes' widths. Of the heat in those grains, tunnelling aside, half is carried below 45 cm⁻¹ and nine tenths below 111, and the lowest three branches carry 66%. With tunnelling, the conductivity within such a grain is 1.13 W/(m K) along a, 1.35 along b and 2.36 along c. Tunnelling isn't calculated again for the mean values without four-phonon scattering and with one isotope of each element, but is held at 1.4 W/(m K).", "By the fitted force constants, the lowest optical mode at Γ is 55 cm⁻¹, moving the atoms mostly along c, with 34% of its kinetic energy on O (22% on O2 and 13% on O1), 31% on K and 23% on S; and the lowest mode of the waves that double the cell, at q = (0, 1/2, 0), is 36 cm⁻¹, moving the atoms mostly along a, with 36% of its kinetic energy on O (24% on O2 and 12% on O1), 29% on K and 23% on S. Under 40 cm⁻¹ the fit can be off by tens of cm⁻¹, and can hide a weak instability. A mode can be low because its atoms are heavy, so these shares needn't show which atom is held most loosely.", "At 600 K its phonons are strongly damped. Heat then also shifts their frequencies, which is left out, and can change the value by a third or more. The widths and the four-phonon share may be too high, and the conductivity too low, since the crystal has stiff bonds, with phonons up to 3489 cm⁻¹, and where such bonds swing, as in a molecular ion, this method can overstate four-phonon scattering. Hydrogen's zero-point motion is large, and its effect on the force constants is left out. In our test, r²SCAN gave LiH 1.5 times its measured conductivity, and NaH 3 times a pressed pellet's.", "A separate calculation of its harmonic spectrum, by frozen waves, found no imaginary mode at its own wavevectors."]}, "run_times": {"this_property": ["Drawing of randomly displaced supercells: 3 s on 4 vCPUs (AMD EPYC).", "r²SCAN single point, 46 runs: from 8 s (128 atoms, 2 k-points) to 33 s (160 atoms, 2×2×2 k-mesh) on 16 vCPUs, summing to 11 min.", "r²SCAN single point, 4 runs (96 atoms, 2 k-points): 16 to 17 s each on 4 vCPUs (AMD EPYC), summing to 66 s.", "r²SCAN DFPT permittivity and Born charges with their ground state (32 atoms, 24 k-points, further k-points of its own for the field's response): 18 s on 16 vCPUs (AMD EPYC).", "phono3py and FourPhonon, phonon Boltzmann transport with three-phonon scattering and randomly sampled four-phonon processes, after a fit of force constants to given forces (32 atoms, 175 three-phonon q-points): 6.4 min on 16 vCPUs (Intel Xeon).", "Together these used 4.7 vCPU-hours."]}}